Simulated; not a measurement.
{"material": "amorphous Ge₃₈Se₆₂", "nominal_atomic_percent": {"Ge": 38.0, "Se": 62.0}, "how_its_cells_were_made": "A learned potential (a NEP) cooled 6 melts of about 100 atoms (starting temperature 1200 K) at 0.7 K/ps, under 0.3 GPa, and another, PET-MAD, annealed them. VASP, in r²SCAN+rVV10 without spin, then relaxed each glass's atoms and volume at 0 K. The melts were cooled under a load, which was chosen to bring six trial glasses near their measured densities. So fast a quench leaves more disorder than a real glass has, and the composition may really crystallise or unmix.", "cell": "Number 3 of 6. One cell's values scatter about the glass's.", "atoms_in_the_cell": {"Ge": 38, "Se": 62}, "structure": {"method": "A learned potential's quench, last relaxed in r²SCAN+rVV10 by our DFT code.", "cubic_cell_side_angstrom": 14.208, "positions_angstrom": {"Ge": [[8.48, 2.13, 11.18], [12.91, 4.43, 2.18], [1.81, 9.91, 8.64], [4.49, 0.52, 0.01], [3.47, 7.62, 9.34], [11.99, 11.12, 7.61], [9.5, 10.95, 5.01], [0.4, 7.55, 1.63], [13.21, 3.75, 7.72], [13.1, 1.84, 0.35], [6.39, 7.01, 6.73], [7.33, 8.33, 10.48], [1.64, 5.43, 7.32], [10.43, 14.05, 6.31], [14.01, 0.16, 7.7], [3.21, 12.64, 8.18], [11.93, 13.51, 2.59], [6.7, 12.15, 2.53], [7.6, 6.59, 0.78], [6.92, 13.89, 6.11], [11.22, 8.71, 10.41], [8.18, 3.01, 5.1], [2.05, 7.04, 12.51], [9.48, 4.52, 2.4], [7.83, 13.85, 12.74], [13.77, 10.91, 2.04], [7.14, 8.81, 5.15], [5.73, 4.39, 2.32], [4.72, 0.51, 3.53], [9.98, 6.16, 7.5], [5.07, 0.95, 10.24], [7.25, 10.28, 13.81], [9.68, 5.66, 10.03], [1.91, 3.51, 0.15], [3.77, 4.03, 11.26], [1.29, 0.17, 1.64], [13.47, 9.38, 13.05], [4.35, 6.85, 5.27]], "Se": [[5.44, 13.57, 12.23], [3.24, 10.76, 6.79], [5.48, 13.52, 8.52], [7.7, 10.67, 6.55], [3.01, 13.01, 0.51], [13.99, 5.76, 8.77], [7.6, 5.17, 7.42], [13.47, 2.19, 2.72], [11.31, 5.68, 3.35], [11.88, 10.79, 5.27], [0.71, 5.51, 2.74], [5.33, 6.23, 0.59], [0.77, 3.59, 6.08], [3.65, 5.19, 8.61], [1.4, 4.75, 12.12], [12.35, 4.08, 14.1], [8.9, 9.19, 3.56], [2.13, 7.4, 6.07], [5.05, 8.73, 3.96], [11.9, 14.07, 0.14], [9.18, 9.08, 9.24], [2.43, 7.86, 0.47], [12.64, 7.7, 0.32], [9.33, 2.25, 2.98], [4.36, 2.84, 13.8], [0.49, 11.1, 14.07], [7.57, 6.13, 11.27], [5.82, 1.8, 5.26], [8.78, 8.51, 0.02], [13.84, 12.17, 8.64], [8.9, 14.06, 10.66], [2.92, 1.79, 10.39], [0.44, 9.15, 3.34], [9.24, 5.01, 0.09], [4.08, 4.82, 4.15], [0.57, 8.47, 11.28], [4.21, 7.3, 11.63], [9.24, 13.26, 4.31], [8.78, 12.15, 14.07], [13.4, 1.87, 9.24], [10.13, 12.52, 8.11], [2.73, 1.63, 3.11], [12.4, 8.9, 8.34], [12.64, 0.51, 5.73], [7.68, 5.94, 3.22], [6.33, 10.16, 11.63], [8.76, 1.39, 7.05], [0.83, 1.57, 13.22], [11.43, 11.08, 1.92], [11.63, 10.43, 11.97], [6.29, 0.46, 1.66], [10.35, 3.44, 10.78], [2.11, 0.3, 7.08], [2.66, 11.68, 10.24], [6.53, 2.82, 9.99], [0.27, 12.71, 3.37], [8.1, 1.84, 13.53], [11.02, 3.92, 6.92], [5.74, 8.55, 8.59], [4.78, 12.48, 4.2], [11.47, 6.6, 11.37], [5.43, 10.69, 0.99]]}}, "density": {"method": "The volume that VASP's r²SCAN+rVV10 gave after the learned potential's quench.", "known_error": "It was about 4% under the measured density in 32 chalcogenide glasses and films.", "g_per_cm3": 4.43}, "thermal_conductivity": {"method": "Calculated by the harmonic theory of Allen and Feldman, in r²SCAN+rVV10 without spin, by our plane-wave PAW DFT code. That relaxed the cell's atoms again at its volume, to 0.003 eV/Å, and found its force constants by perturbation theory, at 300 eV and Γ. They were interpolated to 4×4×4 wavevectors, with the long-ranged forces of the Born charges. A mode's diffusivity sums its couplings to the others by the heat flux, and we gave that sum's delta function a Gaussian's standard deviation of 0.41 meV, which is four spacings of the lower half of the modes. The modes have Bose–Einstein statistics, and the structure is frozen at every temperature. Anharmonicity, the long free paths of sound waves, any electrons' heat and a film's interfaces are left out.", "known_error": "It usually reads low, and it failed its check on changes. For about 35 chalcogenide glasses and films at room temperature, it gave a median of about 0.75 of the measured value, and 0.6 to 1.15 for eight in ten. Most bulk selenides read about 0.7, as did Ge₂Sb₂Te₅, the best-measured film, while one laboratory's films and two Te-rich glasses mostly read high. It followed the changes among bulk Ge–Ga–Se glasses, but among like tellurides it did worse than assuming none. Other temperatures are unchecked, and many such glasses soften or crystallise below 600 K.", "at_300_k_w_per_m_k": 0.181, "along_x_y_and_z_at_300_k_w_per_m_k": [0.186, 0.218, 0.138], "by_temperature_w_per_m_k": {"100 K": 0.159, "150 K": 0.171, "200 K": 0.176, "250 K": 0.179, "300 K": 0.181, "400 K": 0.182, "500 K": 0.183, "600 K": 0.184}}, "dielectric_response": {"method": "Perturbation theory in r²SCAN+rVV10 by our DFT code, on one shifted k-point, with the ions' part from the harmonic modes at Γ. One soft mode can dominate that part in a cell.", "known_error": "These weren't checked against measurements, and defect levels in a quenched cell's gap can inflate them. In 99 chalcogenide cells the electronic constant was a median 6% above that of a method in VASP, and the static one 9%. In this cell, the program warned that the k-points may be too few for this response.", "electronic_dielectric_constant": 7.83, "static_dielectric_constant": 12.6, "mean_born_charges_e": {"Ge": 2.38, "Se": -1.46}}, "run_times": ["r²SCAN+rVV10 relaxation, perturbation theory with a field and Allen–Feldman sums in our DFT code (100 atoms): 1,011 s on 16 vCPUs (AMD EPYC)."]}